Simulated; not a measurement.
{"material": "amorphous Ge₃₀Sb₁₅Se₃₇Te₁₈", "family": "infrared chalcogenide glasses", "design": {"base": "Se", "second": "Ge", "second_percent": 30, "third": "Sb", "third_percent": 15, "fourth": "Te", "fourth_percent": 18}, "nominal_atomic_percent": {"Ge": 30.0, "Sb": 15.0, "Se": 37.0, "Te": 18.0}, "method": "One cell of this glass, which learned potentials quenched from the melt and DFT then relaxed. One cell's values scatter about the glass's. The melts were cooled under a load, which was chosen to bring six trial glasses near their measured densities. So fast a quench leaves more disorder than a real glass has, and the composition may really crystallise or unmix. VASP then calculated the cells in r²SCAN+rVV10 at one k-point, without spin. A cell counts as relaxed if no force is over 0.15 eV/Å. A learned potential proposes how the ions follow a strain or a field, and directions in which it slides are pinned. That can leave one cell's modulus a fifth too high. The moduli are Voigt's averages, an upper bound. Neighbours are counted within 0.4 Å of the sum of their covalent radii but not across four-membered rings, and their means are over the atoms. The mean bond length averages each kind of bond's median. The formation energy is from the elements' crystals and molecules, whose runs had their own cutoff and k-meshes, with no correction. The electrons' responses are plain r²SCAN's. The spectrum is of independent electrons on a finer mesh, with the empty bands raised by HSE06's shift. Tauc's line is fitted where α is 100,000 to 400,000 per cm. The index is at 1550 nm, from that spectrum alone. The index leaves out the defects' absorption, below the Tauc gap or under 0.25 eV in r²SCAN. A nearly gapless cell's index can be a fifth from the others'.", "check_against_measurements": {"summary": "Against measurements on chalcogenide films and glasses, this method's mean error, and its root-mean-square error in a change, were: density 3% low and 4% (32 cases, and 1 with no value); Young's modulus 14% low and 20% (32 cases); index 7% high and 11% (18 cases); dielectric constant κ 4% high and 24% (8 cases, and 2 with no value); Tauc gap 22% low and 29% (27 cases). Over amorphous materials of all sorts, they were 1% high and 2% for 50 bond lengths, and 1% high and 13% for 53 coordination numbers. Between like materials the Tauc gap did no better than predicting no change. There were too few cases to judge dielectric constant κ. No formation energy or thermal conductivity was compared.", "properties": {"density": {"bar": "met", "least_change_taken_as_resolved": "10%"}, "Young's modulus": {"bar": "missed, with an error in a change of 20%, against a bar of 13% and 44% for predicting no change", "least_change_taken_as_resolved": "22%"}, "refractive index": {"bar": "missed, with an error in a change of 11%, against a bar of 3.5% and 22% for predicting no change", "least_change_taken_as_resolved": "13%"}, "mean bond length": {"bar": "missed, with an error in a change of 2.7% among films, against a bar of 2% and 22% for predicting no change", "least_change_taken_as_resolved": "4%"}, "mean coordination number": {"bar": "missed, with an error in a change of 13% (15% among films), against a bar of 10% and 69% for predicting no change", "least_change_taken_as_resolved": "17%"}}, "failed": {"Tauc gap, between like materials": "an error in a change of 29%, against a bar of 9% and 24% for predicting no change"}}, "atoms_in_the_cell": {"Ge": 29, "Sb": 14, "Se": 36, "Te": 18}, "density_g_per_cm3": 5.241, "youngs_modulus_gpa": 27.083, "mean_coordination": 2.784, "mean_bond_length_angstrom": 2.622, "formation_energy_ev_per_atom": -0.094, "bulk_modulus_gpa": 17.66, "shear_modulus_gpa": 10.882, "failures": [], "structure_from_the_learned_potential": {"cubic_cell_side_angstrom": 14.092, "positions_angstrom": {"Ge": [[0.453, 1.157, 11.42], [1.754, 6.265, 3.043], [3.913, 3.554, 12.306], [0.67, 3.162, 1.255], [8.148, 3.794, 8.894], [12.704, 2.835, 13.892], [0.415, 12.446, 13.529], [9.318, 3.444, 12.229], [7.446, 0.194, 8.429], [4.609, 5.928, 10.157], [5.239, 12.344, 2.218], [2.089, 10.966, 7.678], [12.002, 6.549, 8.898], [8.443, 0.248, 10.788], [8.813, 3.426, 1.631], [4.178, 2.694, 8.613], [4.833, 8.395, 9.82], [8.414, 10.873, 3.423], [8.372, 7.171, 2.752], [7.989, 14.082, 13.294], [4.276, 13.885, 11.393], [0.405, 9.275, 10.516], [5.083, 12.609, 6.744], [0.756, 5.82, 11.726], [13.8, 8.041, 0.027], [0.318, 7.981, 6.23], [0.214, 2.209, 7.641], [12.415, 11.252, 7.957], [8.779, 13.715, 1.883]], "Sb": [[7.288, 10.312, 11.25], [8.413, 11.894, 7.569], [9.71, 9.998, 0.15], [1.954, 12.211, 3.037], [11.905, 9.583, 11.188], [1.273, 2.672, 4.101], [11.102, 3.919, 6.195], [11.67, 9.293, 3.978], [7.316, 4.34, 4.924], [11.345, 0.423, 7.562], [3.149, 8.824, 1.887], [4.578, 3.372, 1.541], [11.497, 0.448, 13.94], [5.355, 6.155, 1.138]], "Se": [[12.87, 10.335, 13.678], [12.416, 7.122, 5.277], [9.562, 4.977, 3.761], [2.264, 7.076, 5.345], [13.816, 4.664, 3.212], [10.355, 1.703, 10.995], [13.413, 3.243, 11.622], [9.646, 1.762, 6.135], [10.839, 12.272, 6.221], [3.48, 4.033, 3.837], [9.312, 5.428, 7.356], [10.83, 4.365, 13.909], [5.59, 5.487, 12.243], [7.842, 5.886, 0.628], [12.383, 3.303, 8.523], [8.828, 8.465, 12.322], [5.767, 4.825, 8.329], [13.449, 0.666, 6.043], [5.758, 13.215, 13.37], [7.527, 2.424, 13.499], [0.167, 10.418, 6.187], [2.638, 4.56, 10.264], [1.474, 0.961, 9.289], [8.789, 5.206, 10.822], [1.687, 3.666, 6.588], [2.643, 13.047, 6.762], [4.798, 9.539, 11.871], [10.395, 11.853, 2.507], [5.357, 1.971, 10.756], [0.585, 8.69, 2.39], [1.454, 11.334, 9.921], [10.336, 1.376, 2.36], [12.931, 13.513, 11.686], [1.712, 8.249, 12.255], [6.659, 2.557, 2.979], [5.843, 12.524, 9.19]], "Te": [[5.782, 1.267, 6.701], [0.648, 7.257, 8.759], [11.991, 6.827, 11.68], [4.11, 9.348, 7.486], [7.135, 9.701, 1.468], [4.104, 10.408, 4.083], [2.939, 11.294, 0.472], [9.101, 9.11, 5.197], [7.327, 8.497, 9.066], [9.819, 12.171, 10.06], [10.951, 9.022, 8.333], [2.218, 0.884, 13.265], [13.446, 13.532, 1.698], [3.639, 0.301, 3.116], [11.0, 7.825, 1.593], [1.843, 5.246, 0.066], [5.84, 6.64, 4.046], [7.295, 13.084, 4.183]]}}, "structure_relaxed_by_dft": {"cubic_cell_side_angstrom": 14.155, "positions_angstrom": {"Ge": [[0.39, 1.122, 11.386], [1.578, 6.438, 3.012], [3.765, 3.431, 12.251], [0.503, 3.464, 1.417], [8.181, 3.761, 9.093], [12.789, 2.806, 13.983], [0.499, 12.462, 13.377], [9.405, 3.439, 12.319], [7.457, 0.19, 8.435], [4.556, 5.945, 10.219], [5.519, 12.504, 1.499], [2.061, 10.931, 7.634], [12.132, 6.584, 8.895], [8.458, 0.309, 10.827], [8.935, 3.504, 1.651], [4.235, 2.755, 8.616], [4.752, 8.422, 9.913], [8.351, 10.954, 3.552], [8.371, 7.254, 2.748], [8.171, 14.074, 13.361], [4.211, 13.884, 11.213], [0.288, 9.451, 10.59], [5.064, 12.753, 6.624], [0.789, 5.911, 11.823], [13.78, 8.102, 0.1], [0.224, 7.98, 6.303], [0.39, 2.132, 7.467], [12.396, 11.23, 8.139], [8.849, 13.797, 2.127]], "Sb": [[7.311, 10.382, 11.281], [8.464, 11.981, 7.491], [9.908, 10.227, 0.269], [2.227, 12.245, 3.663], [11.713, 9.58, 11.216], [1.597, 2.146, 3.709], [11.176, 3.882, 6.3], [11.574, 9.25, 4.176], [7.335, 4.453, 4.953], [11.544, 0.39, 7.682], [3.105, 8.942, 1.852], [4.705, 3.463, 1.457], [11.594, 0.406, 0.047], [5.366, 6.261, 1.121]], "Se": [[12.727, 10.334, 13.676], [12.368, 7.061, 5.44], [9.569, 5.199, 3.858], [2.046, 6.877, 5.436], [13.635, 5.101, 2.909], [10.376, 1.797, 10.902], [13.494, 3.231, 11.704], [9.693, 1.73, 6.461], [10.94, 12.349, 6.324], [3.359, 4.109, 3.588], [9.496, 5.358, 7.613], [10.938, 4.39, 13.967], [5.438, 5.358, 12.327], [7.866, 5.982, 0.613], [12.782, 3.416, 8.445], [9.011, 8.678, 12.412], [5.817, 4.905, 8.407], [13.442, 0.693, 5.921], [5.837, 13.277, 13.279], [7.675, 2.36, 13.663], [0.073, 10.416, 6.205], [2.599, 4.539, 10.192], [1.493, 0.931, 9.282], [8.646, 5.226, 11.044], [2.133, 3.127, 6.321], [2.516, 13.022, 6.585], [4.838, 9.584, 11.96], [10.44, 11.843, 2.741], [5.374, 1.882, 10.779], [0.569, 9.078, 2.374], [1.558, 11.41, 9.89], [10.514, 1.397, 2.449], [12.935, 13.563, 11.734], [1.58, 8.389, 12.393], [6.722, 2.667, 3.009], [5.783, 12.592, 9.088]], "Te": [[5.812, 1.299, 6.658], [0.71, 7.443, 8.833], [12.024, 6.825, 11.674], [4.141, 9.364, 7.503], [7.098, 9.915, 1.454], [4.15, 10.238, 4.217], [3.027, 11.603, 0.806], [8.969, 9.107, 5.303], [7.286, 8.414, 9.216], [9.849, 12.256, 10.078], [10.919, 8.99, 8.329], [2.19, 0.7, 13.192], [13.636, 13.433, 1.593], [3.87, 0.349, 3.322], [10.963, 7.908, 1.67], [2.005, 5.143, 14.142], [5.77, 6.636, 4.059], [7.531, 13.214, 4.562]]}}, "run_times": ["melt and quench on a learned NEP in LAMMPS, and an anneal on PET-MAD-S 1.6, 6 runs (97 to 103 atoms): 1,098 to 1,188 s each on 4 vCPUs (AMD EPYC).", "r²SCAN+rVV10 relaxation in VASP, 6 runs (97 to 103 atoms): 519 to 1,189 s each on 16 vCPUs (AMD EPYC).", "r²SCAN response to a field in VASP, 4 runs (97 to 103 atoms): 1,110 to 5,992 s each on 16 vCPUs (AMD EPYC).", "r²SCAN+rVV10 force constants in VASP, 4 runs (97 to 103 atoms): 527 to 1,047 s each on 16 vCPUs (AMD EPYC, Intel Xeon).", "r²SCAN+rVV10 elastic constants in VASP, 5 runs (97 to 103 atoms): 610 to 1,090 s each on 16 vCPUs (AMD EPYC, Intel Xeon).", "HSE06 levels in VASP, 4 runs (97 to 103 atoms): 160 to 300 s each on 16 vCPUs (AMD EPYC, Intel Xeon).", "r²SCAN optical spectrum in VASP, 4 runs (97 to 103 atoms): 339 to 609 s each on 16 vCPUs (AMD EPYC).", "r²SCAN+rVV10 elastic constants in VASP, with no result: 1,395 s on 16 vCPUs (AMD EPYC)."]}